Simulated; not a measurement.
{"material": "amorphous Hf₇₀Al₂₃Si₇ oxide", "family": "amorphous high-κ oxides", "design": {"base": "Hf", "second": "Al", "second_percent": 23, "third": "Si", "third_percent": 7, "fourth": null, "fourth_percent": 0, "nitrogen": 0}, "nominal_atomic_percent": {"Al": 7.97, "Hf": 24.26, "O": 65.34, "Si": 2.43}, "method": "One cell of this glass, which learned potentials quenched from the melt and DFT then relaxed. One cell's values scatter about the glass's. Springs kept the hot anions from pairing. So fast a quench leaves more disorder than a real glass has, and the composition may really crystallise or unmix. VASP then calculated the cells in r²SCAN+rVV10 at one k-point, without spin. A cell counts as relaxed if no force is over 0.15 eV/Å. A learned potential proposes how the ions follow a strain or a field, and directions in which it slides are pinned. That can leave one cell's modulus a fifth too high. The moduli are Voigt's averages, an upper bound. Neighbours are counted within 1.32 times the cation's usual distance to its three nearest anions, and their means are over the cations. The mean bond length averages each kind of bond's median. The formation energy is from the elements' crystals and molecules, whose runs had their own cutoff and k-meshes, with no correction. The electrons' responses are plain r²SCAN's. The spectrum is of independent electrons on a finer mesh, with the empty bands raised by HSE06's shift. Tauc's line is fitted where α is 30,000 to 200,000 per cm, and no gap is given where it ends well below the cells' lowest transitions. The index is at 633 nm, from ε∞ in a finite field, with that spectrum's dispersion.", "check_against_measurements": {"summary": "Against measurements on dense films and bulk glasses of oxides and oxynitrides, this method's mean error, and its root-mean-square error in a change, were: density 1% low and 5% (45 cases); Young's modulus 18% low and 21% (29 cases); index 1% high and 3% (34 cases); dielectric constant κ 3% low and 37% (76 cases); Tauc gap 13% low and 23% (31 cases, and 1 with no value). Over amorphous materials of all sorts, they were 1% high and 2% for 50 bond lengths, and 1% high and 13% for 53 coordination numbers. No formation energy or thermal conductivity was compared.", "properties": {"density": {"bar": "met", "least_change_taken_as_resolved": "12%"}, "Young's modulus": {"bar": "missed, with an error in a change of 21% (23% among films), against a bar of 11% and 64% for predicting no change", "least_change_taken_as_resolved": "26%"}, "refractive index": {"bar": "missed, with an error in a change of 4.1% among films, against a bar of 3.5% and 19% for predicting no change", "least_change_taken_as_resolved": "7%"}, "dielectric constant κ": {"bar": "missed, with an error in a change of 37% (45% among films), against a bar of 15% and 90% for predicting no change", "least_change_taken_as_resolved": "57%"}, "Tauc gap": {"bar": "missed, with an error in a change of 23%, against a bar of 9% and 39% for predicting no change", "least_change_taken_as_resolved": "26%"}, "mean bond length": {"bar": "missed, with an error in a change of 2.7% among films, against a bar of 2% and 22% for predicting no change", "least_change_taken_as_resolved": "4%"}, "mean coordination number": {"bar": "missed, with an error in a change of 13% (15% among films), against a bar of 10% and 69% for predicting no change", "least_change_taken_as_resolved": "17%"}}}, "atoms_in_the_cell": {"Al": 8, "Hf": 25, "O": 66, "Si": 2}, "density_g_per_cm3": 7.92, "youngs_modulus_gpa": 149.272, "mean_coordination": 5.886, "mean_bond_length_angstrom": 2.032, "formation_energy_ev_per_atom": -3.587, "static_dielectric_constant": 14.009, "refractive_index": 1.976, "tauc_gap_ev": 5.693, "bulk_modulus_gpa": 111.749, "shear_modulus_gpa": 58.429, "electronic_dielectric_constant": 3.808, "hse06_gap_between_levels_at_gamma_ev": 5.71, "failures": [], "structure_from_the_learned_potential": {"cubic_cell_side_angstrom": 10.683, "positions_angstrom": {"Al": [[5.442, 9.969, 6.147], [6.182, 2.172, 5.268], [9.497, 10.381, 3.566], [0.237, 10.614, 8.306], [6.371, 0.401, 3.149], [10.15, 8.108, 2.497], [8.204, 3.119, 2.857], [10.368, 5.264, 4.122]], "Hf": [[8.417, 8.999, 7.856], [6.993, 3.54, 0.116], [1.124, 9.004, 5.78], [5.397, 7.223, 9.425], [5.38, 10.006, 0.661], [5.931, 5.001, 3.872], [0.78, 2.766, 10.358], [0.832, 6.003, 8.09], [2.885, 5.69, 3.516], [3.208, 1.422, 5.438], [2.711, 7.44, 0.693], [6.509, 4.071, 7.336], [8.455, 0.505, 0.152], [8.5, 5.903, 9.133], [3.706, 6.763, 6.622], [3.725, 2.563, 1.745], [3.695, 8.939, 3.544], [1.04, 10.347, 1.003], [6.004, 0.989, 8.501], [3.266, 9.897, 8.644], [7.286, 6.67, 1.414], [7.014, 8.232, 4.106], [3.731, 4.216, 9.346], [0.237, 5.683, 0.798], [0.766, 2.672, 3.169]], "O": [[3.949, 8.655, 10.221], [1.518, 2.204, 6.057], [5.411, 0.509, 4.813], [4.264, 4.263, 2.868], [10.543, 8.985, 4.082], [5.095, 3.344, 0.398], [4.002, 6.045, 10.295], [7.778, 4.024, 8.926], [4.361, 0.483, 9.787], [0.805, 8.136, 1.272], [9.081, 6.501, 0.354], [2.111, 3.013, 8.618], [6.823, 10.094, 7.211], [4.548, 2.791, 5.67], [7.154, 0.013, 1.543], [0.08, 1.749, 8.29], [1.755, 7.577, 7.097], [9.841, 9.952, 1.823], [4.34, 0.275, 7.153], [8.335, 7.983, 2.561], [7.636, 6.198, 4.562], [7.815, 10.164, 4.064], [6.996, 2.071, 3.636], [10.419, 1.142, 0.172], [6.127, 8.022, 0.54], [10.171, 9.66, 6.882], [6.858, 2.021, 6.915], [7.328, 1.802, 9.774], [2.583, 10.138, 4.78], [3.682, 7.272, 2.454], [10.35, 1.179, 3.689], [0.31, 4.278, 7.152], [2.536, 7.484, 4.736], [10.319, 6.324, 2.737], [2.817, 5.383, 7.782], [0.232, 3.71, 1.45], [1.394, 6.574, 9.966], [6.717, 5.636, 10.399], [9.379, 10.132, 9.234], [8.331, 2.439, 1.246], [2.721, 2.187, 3.627], [10.097, 6.273, 5.52], [9.57, 3.734, 3.762], [5.148, 3.048, 8.529], [4.393, 5.697, 5.029], [2.876, 9.606, 1.755], [6.014, 6.795, 2.966], [7.339, 7.554, 8.767], [7.233, 4.553, 2.189], [6.717, 10.136, 9.787], [1.466, 10.11, 9.729], [10.476, 4.583, 9.73], [5.304, 5.747, 7.817], [4.38, 8.289, 7.824], [5.168, 8.483, 5.239], [8.036, 5.531, 7.069], [4.905, 0.994, 1.97], [2.057, 5.703, 1.671], [6.774, 3.938, 5.312], [2.635, 3.505, 0.215], [5.556, 9.391, 2.867], [1.314, 4.553, 4.099], [8.105, 8.053, 5.988], [9.823, 7.144, 8.194], [1.8, 10.333, 7.283], [1.788, 1.558, 1.445]], "Si": [[0.967, 2.844, 7.421], [8.542, 6.473, 5.879]]}}, "structure_relaxed_by_dft": {"cubic_cell_side_angstrom": 10.668, "positions_angstrom": {"Al": [[5.428, 9.951, 6.145], [6.182, 2.164, 5.257], [9.461, 10.362, 3.563], [0.238, 10.599, 8.289], [6.349, 0.392, 3.142], [10.115, 8.094, 2.485], [8.193, 3.106, 2.851], [10.358, 5.253, 4.121]], "Hf": [[8.405, 8.982, 7.853], [6.979, 3.523, 0.114], [1.118, 8.994, 5.766], [5.405, 7.215, 9.405], [5.372, 9.978, 0.661], [5.922, 4.978, 3.872], [0.784, 2.765, 10.348], [0.845, 6.007, 8.088], [2.885, 5.688, 3.511], [3.205, 1.423, 5.43], [2.722, 7.426, 0.691], [6.511, 4.062, 7.319], [8.447, 0.497, 0.16], [8.506, 5.878, 9.125], [3.716, 6.764, 6.61], [3.714, 2.559, 1.741], [3.683, 8.929, 3.536], [1.024, 10.329, 0.999], [5.997, 0.982, 8.491], [3.255, 9.879, 8.63], [7.265, 6.643, 1.417], [6.992, 8.209, 4.106], [3.731, 4.211, 9.334], [0.236, 5.692, 0.802], [0.761, 2.67, 3.16]], "O": [[3.953, 8.641, 10.2], [1.514, 2.221, 6.039], [5.394, 0.505, 4.808], [4.247, 4.253, 2.862], [10.519, 8.971, 4.07], [5.079, 3.336, 0.399], [4.007, 6.035, 10.286], [7.774, 4.002, 8.915], [4.349, 0.48, 9.773], [0.798, 8.12, 1.273], [9.062, 6.503, 0.362], [2.112, 3.017, 8.598], [6.811, 10.075, 7.202], [4.552, 2.798, 5.655], [7.137, 0.012, 1.543], [0.079, 1.753, 8.284], [1.774, 7.59, 7.105], [9.802, 9.929, 1.814], [4.322, 0.275, 7.14], [8.312, 7.961, 2.564], [7.622, 6.176, 4.558], [7.784, 10.147, 4.063], [6.978, 2.061, 3.621], [10.407, 1.136, 0.179], [6.118, 8.003, 0.543], [10.154, 9.644, 6.872], [6.842, 2.01, 6.907], [7.307, 1.791, 9.771], [2.575, 10.129, 4.771], [3.687, 7.264, 2.454], [10.33, 1.168, 3.658], [0.299, 4.289, 7.141], [2.521, 7.471, 4.731], [10.299, 6.314, 2.737], [2.816, 5.384, 7.775], [0.229, 3.714, 1.44], [1.401, 6.58, 9.958], [6.709, 5.617, 10.375], [9.373, 10.123, 9.224], [8.334, 2.427, 1.242], [2.716, 2.172, 3.615], [10.095, 6.278, 5.511], [9.556, 3.728, 3.755], [5.154, 3.043, 8.526], [4.4, 5.696, 5.021], [2.867, 9.591, 1.741], [5.999, 6.776, 2.972], [7.337, 7.534, 8.762], [7.216, 4.53, 2.179], [6.709, 10.104, 9.765], [1.459, 10.091, 9.71], [10.465, 4.607, 9.706], [5.302, 5.74, 7.804], [4.391, 8.287, 7.806], [5.143, 8.466, 5.235], [8.028, 5.526, 7.067], [4.89, 0.984, 1.972], [2.052, 5.705, 1.672], [6.795, 3.923, 5.301], [2.628, 3.523, 0.219], [5.542, 9.369, 2.859], [1.318, 4.543, 4.082], [8.088, 8.043, 5.981], [9.811, 7.145, 8.176], [1.794, 10.341, 7.259], [1.786, 1.563, 1.424]], "Si": [[0.956, 2.851, 7.406], [8.535, 6.465, 5.872]]}}, "run_times": ["melt and quench on the learned potential PET-MAD-S 1.6 (with VASP's single points, to correct its pressure), 6 runs (98 to 101 atoms): 4,480 to 9,635 s each on 4 vCPUs (AMD EPYC, Intel Xeon).", "r²SCAN+rVV10 relaxation in VASP, 6 runs (98 to 101 atoms): 319 to 516 s each on 16 vCPUs (AMD EPYC).", "r²SCAN response to a field in VASP, 4 runs (98 to 101 atoms): 1,283 to 1,733 s each on 16 vCPUs (AMD EPYC, Intel Xeon).", "r²SCAN+rVV10 force constants in VASP, 4 runs (98 to 101 atoms): 677 to 1,317 s each on 16 vCPUs (AMD EPYC, Intel Xeon).", "r²SCAN+rVV10 elastic constants in VASP, 5 runs (98 to 101 atoms): 812 to 1,976 s each on 16 vCPUs (AMD EPYC, Intel Xeon).", "HSE06 levels in VASP, 4 runs (98 to 101 atoms): 201 to 386 s each on 16 vCPUs (AMD EPYC, Intel Xeon).", "r²SCAN optical spectrum in VASP, 4 runs (98 to 101 atoms): 515 to 937 s each on 16 vCPUs (AMD EPYC, Intel Xeon).", "r²SCAN+rVV10 elastic constants in VASP, with no result: 1,331 s on 16 vCPUs (AMD EPYC)."]}